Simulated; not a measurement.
{"formula": "BaPd2In", "space_group": "Pmmn", "property": "orbital make-up of the electronic states", "method": {"name": "r²SCAN, with Löwdin's projections of the states", "program": "our DFT code", "known_error": "In our tests on 61 crystals, our DFT code and VASP agreed within 0.05 eV on a centre and 1 point on a share nine times in ten, but another choice of orbitals often changes a share by 10 to 60% of itself, and typically moves a centre by 0.1 eV, or by 0.3 for an early metal's d and 0.7 for a metal's p."}, "notes": ["Our DFT code projects the states on free atoms' orbitals, made orthogonal by Löwdin's method, and our own script averages over energy, so counts and shares are approximate.", "A shell's centre is the mean energy of the middle 80% of its filled states, over all its element's atoms, and its marks are the means around their 10% and 90% points. Its count includes its share of the bonds, so a formally empty shell has one too.", "Energies are from the Fermi level, and states are counted down to −12 eV, or −17 for Ba 5p, In 5s and In 5p. A shell may have gaps between its marks, so its centre is a mean and needn't be a level. Weight in a distant band can pull a mark far out, and the centre too.", "Densities of states are of both spins, and are converged to about 5%, except beside narrow peaks and in dips. Those at the Fermi level are averaged over about 0.1 eV, so beside a steep edge they take in its tail.", "The rest of the states lies in shells that aren't named, such as most elements' outer s, or in no orbital, as between the atoms. Most metals' empty p shells aren't projected on, so their neighbours' counts and shares take in part of that weight.", "The empty d shell of Ba is projected on for the shares, and not for the counts.", "The d shell of Ba is wide enough to take in part of the neighbours' states, so its weight at the Fermi level can be too high.", "These states are calculated without spin–orbit coupling, which would split Ba 5p and In 5p."], "structure": {"origin_choice": 2, "cell": {"a": 4.639, "b": 7.288, "c": 6.129}, "sites": [["Ba", "2a", 0.25, 0.25, 0.1472], ["Pd", "4e", 0.25, 0.0561, 0.6216], ["In", "2b", 0.25, 0.75, 0.3587]], "relaxed_in": "r²SCAN", "starting_structure": "a calculated one from the Open Quantum Materials Database"}, "values": {"filled_shells": {"Ba 5p": {"electrons_per_atom": 6.0, "centre_eV": -13.84, "lower_mark_eV": -14.0, "upper_mark_eV": -13.6}, "Pd 4d": {"electrons_per_atom": 9.5, "centre_eV": -2.78, "lower_mark_eV": -3.9, "upper_mark_eV": -1.7}, "In 5s": {"electrons_per_atom": 1.3, "centre_eV": -5.8, "lower_mark_eV": -7.0, "upper_mark_eV": -1.7}, "In 5p": {"electrons_per_atom": 2.3, "centre_eV": -2.37, "lower_mark_eV": -4.9, "upper_mark_eV": -0.3}}, "states_at_the_fermi_level_per_eV_per_atom": 0.34, "mean_states_per_eV_per_atom_in_ranges_from_the_fermi_level": {"−1.5 to 0 eV": 0.42, "−0.3 to 0 eV": 0.37, "0 to 0.3 eV": 0.37, "0 to 1.5 eV": 0.57}, "shares_at_the_fermi_level_percent": {"In 5p": 41, "Ba 5d": 21, "Pd 4d": 19, "In 5s": 4, "the rest": 15}, "states_at_the_fermi_level_per_eV_per_atom_of_its_element": {"Ba 5d": 0.28, "Pd 4d": 0.13, "In 5s": 0.057, "In 5p": 0.56}}, "ground_state": {"method": "r²SCAN", "program": "our DFT code", "energy_above_hull_meV_per_atom": 0, "magnetic_order": "none"}, "notes_on_the_results": {"notes": ["Within 1.5 eV of the Fermi level the density of states, per eV and atom and averaged over about 0.1 eV, is highest (0.80) at +0.75 eV. Within 1.5 eV of the Fermi level it is lowest (0.32) at −0.85 eV."]}, "run_times": {"this_property": ["Our DFT code, r²SCAN single point with density of states, 2 runs (8 atoms, 240 k-points, 1,386-point k-mesh for the density of states): 21 to 25 s each on 16 vCPUs (AMD EPYC).", "Of these, the runs added for the analysis of the shells (methods run: r²SCAN) used 5.6 vCPU-minutes.", "Of these, the runs added for the analysis of the Fermi level (methods run: r²SCAN) used 6.7 vCPU-minutes.", "A calculation may also rest on runs that weren't added for it."]}}